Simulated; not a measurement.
{"formula": "ZnVSF5", "space_group": "P-1", "property": "Bader charges", "method": {"name": "r²SCAN+U (U = 1 eV on V), with Bader's analysis of the density", "program": "our DFT code", "known_error": "In our tests on over 100 crystals, our DFT code's and VASP's mean charges of an element differed by 0.01 e in the median, and by about 0.3 e at most, in perchlorates, where our DFT code's match a calculation with all the electrons."}, "notes": ["Sites are numbered by element in the order of the structure's list, and are given only where an element's atoms differ by 0.05 e or more.", "A Bader charge is not an oxidation state: in a salt it's usually smaller, and in an alloy it also counts how the atoms share the space.", "Our own script averages the atoms' charges, and gives any maximum of the density on a bond between two like atoms of a non-metal or metalloid to those atoms.", "The remaining notes are on the crystal's structure and ground state.", "In our tests on five chlorides and bromides, the gap in r²SCAN with a U was up to 1.5 eV too narrow. We have tested no fluoride, whose gap may be several eV too narrow.", "r²SCAN+U can choose the wrong magnetic order, or give one to a crystal that really has none."], "caution": "The crystal's structure or ground state is in some doubt; see the notes after the results.", "values": {"mean_charges_e": {"Zn": 1.38, "V": 2.31, "S": -0.18, "F": -0.7}, "charges_of_unlike_sites_e": {"V1": 2.43, "V2": 2.18, "F1": -0.67, "F2": -0.73, "F3": -0.69, "F4": -0.69, "F5": -0.73}, "mean_basin_volumes_Å3": {"Zn": 10.8, "V": 7.1, "S": 30.8, "F": 14.7}}, "structure": {"cell": {"a": 6.135, "b": 6.297, "c": 8.873, "alpha": 91.7, "beta": 103.85, "gamma": 108.62}, "sites": [["Zn", "2i", 0.1105, 0.5315, 0.2301], ["V", "1a", 0, 0, 0], ["V", "1e", 0.5, 0.5, 0], ["S", "2i", 0.1612, 0.5937, 0.4927], ["F", "2i", -0.0406, 0.8146, 0.8256], ["F", "2i", 0.2273, 0.5583, 0.8823], ["F", "2i", 0.1359, 0.8245, 0.1296], ["F", "2i", 0.305, 0.1757, -0.0154], ["F", "2i", 0.4155, 0.5606, 0.1859]], "relaxed_in": "r²SCAN+U (U = 1 eV on V)", "starting_structure": "a calculated one from the Alexandria database"}, "ground_state": {"method": "r²SCAN+U", "program": "our DFT code", "energy_above_hull_meV_per_atom": 133, "magnetic_order": "antiferromagnetic"}, "notes_on_the_results": {"notes": ["The basins leave out 22% of the cell, where the density is under 0.001 electrons per bohr³.", "The remaining notes are on the crystal's structure and ground state.", "The crystal's relaxation moved far from the starting structure."]}, "run_times": {"this_property": ["Our DFT code, r²SCAN+U single point with Bader charges (32 atoms, 96 k-points, spin-polarised): 2.8 min on 16 vCPUs (AMD EPYC)."]}}